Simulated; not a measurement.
{"formula": "Ho2O3", "space_group": "Ia-3", "property": "lattice thermal conductivity", "of": {"temperature_K": 300}, "method": {"name": "the phonons' Boltzmann equation with three-phonon, four-phonon and isotope scattering, and wave-like tunnelling between branches, on forces from r²SCAN", "program": "Our DFT code, phono3py 4.13 and FourPhonon 1.3, with our own scripts for the force constants", "known_error": "In our test of r²SCAN near 300 K on 44 crystals that are bonded in three dimensions, it lay typically 13% above single crystals' measured values and 50% above polycrystals', and one in ten was off by a factor of 2."}, "notes": ["The conductivity is a mean over directions, for the perfect lattice as it is at 0 K, whether or not that survives to this temperature.", "The force constants were fitted to the forces in 36 randomly displaced supercells, with Born charges found by perturbation theory in our DFT code with r²SCAN.", "The strongest bonds set the cubic forces' share, which says little of a loosely held atom.", "The carriers' medians are weighted by the heat that each mode carries, and that of the free path needn't be the product of the other two. These medians follow whichever modes still carry the heat, so more scattering can raise them.", "Branches are counted from the lowest at each wavevector.", "The phonons' mesh has 125 wavevectors, and a listed mode's share of the heat is that of all its equivalent wavevectors together. The modes nearest Γ also stand for the longer waves that the mesh misses, so their shares, and those of the lowest frequencies, depend on the mesh.", "Tunnelling between branches is in the conductivity, and is left out of the shares of the heat and of the medians.", "The 4f levels of Ho, which scatter phonons and hold heat in a real crystal, are left out.", "An element's sites are numbered in the order in which the structure lists them.", "Wavevectors q are in the reciprocal axes of the conventional cell.", "Our tests of these vibrations against measurement had no crystal with a partly filled 4f shell in the core.", "The remaining notes are on the crystal's structure and ground state.", "Ho is calculated as trivalent, with its 4f electrons held in the core, so their moment and levels are left out. Its PAW file is pslibrary's, regenerated with an added f projector that was set by agreement with VASP.", "The gap in r²SCAN is usually too narrow, but the 4f levels that are left out, above all Pr's and Tb's, can really lie inside a wide gap, and make the real one narrower still."], "caution": "The crystal's structure or ground state is in some doubt; see the notes after the results.", "structure": {"cell": {"a": 10.526}, "sites": [["Ho", "8a", 0, 0, 0], ["Ho", "24d", 0.2827, 0, 0.25], ["O", "48e", 0.0984, 0.1411, 0.6297]], "relaxed_in": "r²SCAN", "starting_structure": "a measured one from the Crystallography Open Database"}, "values": {"conductivity_W_per_m_K": 13, "isotopically_pure_conductivity_W_per_m_K": 14, "conductivity_in_100_nm_grains_W_per_m_K": 6.2, "frequency_below_which_heat_is_carried_in_100_nm_grains_cm-1": {"50%": 72, "90%": 148}, "percent_of_heat_by_the_lowest_three_branches_in_100_nm_grains": 50, "lattice_thermal_diffusivity_mm2_per_s": 5.8, "isochoric_heat_capacity_MJ_per_m3_K": 2.31, "heat_carriers": {"median_free_path_nm": 160, "median_speed_km_per_s": 2.6, "median_lifetime_ps": 52, "percent_of_heat_capacity_that_carries_half_the_heat": 0.64}, "frequency_below_which_heat_is_carried_cm-1": {"50%": 47, "90%": 115}, "percent_of_heat_by_frequency_cm-1": {"0 to 40": 26, "40 to 60": 40, "60 to 80": 11, "80 to 100": 10, "100 to 120": 4, "120 to 140": 4, "140 to 160": 2, "over 160": 3}, "percent_of_heat_by_branch": {"1": 30, "2": 21, "3": 23, "4": 1, "5": 1, "6": 6, "7 to 120": 18}, "modes_that_carry_the_most_heat": [{"branch": 3, "at": "q = (1/5, 1/5, 0)", "equivalent_wavevectors": 12, "frequency_cm-1": 48, "speed_km_per_s": 5.2, "lifetime_ps": 58, "percent_of_heat": 15.2}, {"branch": 1, "at": "q = (1/5, 1/5, 0)", "equivalent_wavevectors": 12, "frequency_cm-1": 23, "speed_km_per_s": 2.5, "lifetime_ps": 220, "percent_of_heat": 13.4}, {"branch": 2, "at": "q = (1/5, 1/5, 0)", "equivalent_wavevectors": 12, "frequency_cm-1": 27, "speed_km_per_s": 3.0, "lifetime_ps": 94, "percent_of_heat": 8.3}, {"branch": 1, "at": "q = (2/5, 1/5, 1/5)", "equivalent_wavevectors": 24, "frequency_cm-1": 42, "speed_km_per_s": 2.6, "lifetime_ps": 63, "percent_of_heat": 6.3}, {"branch": 3, "at": "q = (2/5, 0, 0)", "equivalent_wavevectors": 6, "frequency_cm-1": 66, "speed_km_per_s": 5.0, "lifetime_ps": 52, "percent_of_heat": 5.2}, {"branch": 6, "at": "q = (2/5, 1/5, 1/5)", "equivalent_wavevectors": 24, "frequency_cm-1": 82, "speed_km_per_s": 4.0, "lifetime_ps": 21, "percent_of_heat": 4.9}, {"branch": 2, "at": "q = (2/5, 1/5, 1/5)", "equivalent_wavevectors": 24, "frequency_cm-1": 43, "speed_km_per_s": 2.5, "lifetime_ps": 50, "percent_of_heat": 4.6}, {"branch": 1, "at": "q = (2/5, 2/5, 0)", "equivalent_wavevectors": 12, "frequency_cm-1": 45, "speed_km_per_s": 2.3, "lifetime_ps": 67, "percent_of_heat": 2.3}], "heat_capacity_weighted_anharmonic_linewidth_percent_of_frequency": 1.3, "cubic_forces_at_classical_thermal_displacements_percent_of_harmonic": 14, "four_phonon_percent_of_heat_carrying_phonons_scattering": 2, "tunnelling_percent_of_conductivity": 6}, "ground_state": {"method": "r²SCAN", "program": "our DFT code", "energy_above_hull_meV_per_atom": 0, "magnetic_order_without_4f_moments": "none"}, "notes_on_the_results": {"notes": ["The conductivity would be 2% higher without four-phonon scattering, and 1% higher in the relaxation-time approximation.", "Our own correction for the longest sound waves, which phono3py's mesh samples poorly, gives 19% of the conductivity.", "The grains' walls are taken to scatter every phonon. The conductivity in grains includes 0.80 W/(m K) of tunnelling, which was calculated again with the walls' scattering added to the modes' widths.", "Tunnelling isn't calculated again for the mean values without four-phonon scattering and with one isotope of each element, but is held at 0.80 W/(m K).", "By the fitted force constants, the lowest optical mode at Γ is 83 cm⁻¹, with 96% of its kinetic energy on Ho (70% on Ho1 and 26% on Ho2); and the lowest mode of the waves that double the cell, at N, is 55 cm⁻¹, moving the atoms mostly across the wavevector, with 90% of its kinetic energy on Ho (65% on Ho2 and 26% on Ho1). A mode can be low because its atoms are heavy, so these shares needn't show which atom is held most loosely.", "A separate calculation of its harmonic spectrum, by frozen waves, found no imaginary mode at its own wavevectors.", "The remaining notes are on the crystal's structure and ground state.", "Learned potentials relaxed some other structures of this formula and put them higher, and DFT didn't calculate them, so one may still be lower."]}, "run_times": {"this_property": ["Drawing of randomly displaced supercells: 3 s on 4 vCPUs (AMD EPYC).", "Our DFT code, r²SCAN single point, 40 runs: from 14 s (120 atoms, 2 k-points) to 71 s (200 atoms, 4 k-points) on 16 vCPUs, summing to 22 min.", "Our DFT code, r²SCAN DFPT permittivity and Born charges with their ground state (40 atoms, 3×3×3 k-mesh): 97 s on 16 vCPUs (AMD EPYC).", "phono3py and FourPhonon, phonon Boltzmann transport with three-phonon scattering and randomly sampled four-phonon processes, after a fit of force constants to given forces (40 atoms, 125 three-phonon q-points): 2.9 min on 16 vCPUs (Intel Xeon).", "Together these used 6.9 vCPU-hours."]}}